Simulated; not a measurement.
{"reaction": "BEt3 + HF → BEt2F + C2H6", "what": "Exchange of Et in triethylborane with HF, in the gas", "ligands": {"Et": "ethyl"}, "about": "Each species is calculated as one uncharged molecule in vacuum, in its lowest form found, whatever its form in a real solid, liquid or vapour. Molecules are chosen to fill series, and some have never been made.", "series": ["Exchange of Et in MEt3 with HF, in the gas", "Exchange of X in BX3 with HF, in the gas", "Exchange of Et in BEt3 with a co-reactant, in the gas"], "method": {"program": "The DFT code, in Gaussian basis sets, with all electrons and scalar relativity (X2C).", "structures": "Shapes, conformers and spins were searched with the learned potential OrbMol-v2. The lowest few of each spin were then relaxed in PBE0-D3(BJ), which also gave the harmonic vibrations. That used x2c-TZVPPall on C and H, and the energies' basis on other atoms.", "energies": "Single points on those structures, each with a search for lower electronic states, in x2c-TZVPPall (quadruple zeta from K on) with added diffuse functions, and with no counterpoise correction. Open shells are unrestricted, and so is a singlet where that lowers it. Each species has the spin that is lowest in ωB97M-V, which is the main method. ωB97M(2) is a double hybrid.", "CCSD(T)": "On restricted Hartree–Fock orbitals, in x2c-TZVPPall, plus MP2's change on going to x2c-QZVPPall with added diffuse functions. Hf to Hg instead have cc-pwCVTZ-PP and cc-pwCVQZ-PP, with core potentials. The valence is correlated, with any shells just under it, and the rest is frozen. It isn't extrapolated to a complete basis.", "thermal_terms": "An ideal gas at 1 bar, of rigid rotors with PBE0-D3(BJ)'s unscaled harmonic vibrations. The entropy of modes under about 100 cm⁻¹ is damped by Grimme's formula. Only one conformer counts, so entropies and free energies of floppy molecules are rough. All the methods share these terms, and the spin–orbit shift.", "charges_and_bond_orders": "Intrinsic charges and spin populations come from the DFT code's own form of intrinsic atomic orbitals, and bond orders are Wiberg–Mayer indices in similar orbitals.", "spin_orbit_coupling": "Only degenerate radicals' first-order lowering is counted, from their PBE0 orbitals, or for a free atom from the DFT code's built-in PBE atom."}, "check_against_measurements": "On 30 measured exchange enthalpies (nearly all the mean, per ligand, of replacing all of a centre's halides, methyls or hydrides with HF or water), ωB97M-V is off by a mean of 5 kJ/mol (11%), and passes the marks that were set beforehand. Its changes between like molecules are 19% off, and 58 of the 58 clear ones have the right sign. The other methods' mean errors are PBE0-D3(BJ) 15% on 32, r²SCAN-D4 10% on 32, ωB97M(2) 9.7%, CCSD(T) 7.6%. Cases that the two ωB97M functionals were probably fitted to don't count for those.", "check_of_the_search": "Of 139 random reactions that were searched again, with 2.5 times the effort and other random starts, 0 of 263 species and 2 of 32 saddles came out over 4 kJ/mol lower. The largest fall in a barrier was 41 kJ/mol (13%). The reaction enthalpies moved by a mean of 0.1 kJ/mol (0.04%). That leaves out 1 whose repeat hadn't ended.", "products_less_reactants": {"enthalpy_at_298_K_kJ_per_mol": {"ωB97M-V": -147.2, "PBE0-D3(BJ)": -141.8, "r²SCAN-D4": -151.9, "ωB97M(2)": -147.7, "CCSD(T)": -145.6}, "agreement": "The 5 values agree on its sign. They span 10 kJ/mol, or 7% of ωB97M-V's.", "its_parts_kJ_per_mol": {"ωB97M-V electronic energy": -152.6, "spin–orbit shift": 0.0, "PBE0-D3(BJ) zero-point energy": 8.4, "heating to 298 K": -3.0}, "PBE0-D3(BJ)_entropy_at_298_K_J_per_mol_K": 22, "ωB97M-V_Gibbs_energy_at_1_bar_kJ_per_mol": {"298 K": -154, "500 K": -158, "700 K": -162}, "D3(BJ)_dispersion's_part_of_PBE0's_value_kJ_per_mol": 8.9}, "barrier": {"path": "One step, in the reactant's spin, in which one molecule of the co-reactant binds to the centre, and passes a hydrogen to the leaving ligand's donor atom. No other mechanism was searched, and one may be faster. Any complex of the two reactants isn't calculated here. Where a Lewis acid meets a base such as NH3 or H2O, the barrier from their complex can be higher by 100 kJ/mol or more.", "search": "It's the lowest found in 32 tries with the learned potential OrbMol-v2, refined in PBE0-D3(BJ). Only the potential's own saddle, which lies close by, was followed downhill to both sides.", "check_against_measurements": "This kind of step is unchecked, as the check had no such case. A check on 9 measured activation energies (of β-hydride elimination from alkyls of B, Al and Ga, and of the decay of SiH4, Si2H6 and GeH4) missed its marks, as only 5 gave a saddle in PBE0. With ωB97M-V added for such saddles, 9 of the same cases give one, and ωB97M-V is off by a mean of 10 kJ/mol (6.3%), and most on Si2H6, whose saddle lies under its products. Its changes between like molecules are 83% off, and too few are clear for a verdict.", "from_the_separate_reactants_to_the_saddle_without_tunnelling": {"enthalpy_at_298_K_kJ_per_mol": {"ωB97M-V": 73.1, "PBE0-D3(BJ)": 66.7, "r²SCAN-D4": 56.8, "ωB97M(2)": 77.2, "CCSD(T)": 80.6}, "agreement": "The 5 values agree on its sign. They span 24 kJ/mol, or 33% of ωB97M-V's.", "its_parts_kJ_per_mol": {"ωB97M-V electronic energy": 75.4, "spin–orbit shift": 0.0, "PBE0-D3(BJ) zero-point energy": 4.1, "heating to 298 K": -6.4}, "PBE0-D3(BJ)_entropy_at_298_K_J_per_mol_K": -142, "ωB97M-V_Gibbs_energy_at_1_bar_kJ_per_mol": {"298 K": 116, "500 K": 144, "700 K": 173}, "D3(BJ)_dispersion's_part_of_PBE0's_value_kJ_per_mol": -6.9}, "saddle_in_PBE0-D3(BJ)": {"imaginary_wavenumber_cm⁻¹": 1070, "breaking": [{"bond": "F–H", "length_Å": 1.149, "order": 0.35}, {"bond": "B–C", "length_Å": 1.75, "order": 0.68}], "forming": [{"bond": "C–H", "length_Å": 1.393, "order": 0.28}, {"bond": "B–F", "length_Å": 1.721, "order": 0.42}], "moving_hydrogen's_intrinsic_charge_e": 0.44, "centre's_intrinsic_charge_e": 0.36, "atoms_Å": "B 0.000 0.000 0.000; C -2.076 0.580 1.550; C -0.643 0.075 1.441; H -2.447 0.526 2.576; H -2.167 1.622 1.234; H -2.751 -0.012 0.929; H 0.016 0.686 2.071; H -0.581 -0.933 1.866; C 0.312 1.567 -2.344; C -0.427 1.347 -1.033; H 0.154 2.579 -2.721; H -0.024 0.874 -3.118; H 1.385 1.422 -2.222; H -1.478 1.654 -1.113; H -0.047 2.015 -0.253; C 1.857 -1.716 0.591; C 1.490 -0.472 -0.213; H 1.194 -2.549 0.346; H 2.881 -2.040 0.390; H 1.774 -1.538 1.665; H 1.682 -0.658 -1.275; H 2.159 0.352 0.066; F -0.999 -1.075 -0.900; H -0.925 0.049 -1.129"}}, "rates": {"method": "Transition-state theory for this one path, with no tunnelling or recrossing, for a free precursor molecule in 100 Pa of the co-reactant. It's capped where the step or its reverse would outrun the collisions of hard spheres 5 Å across. Where the two bind by over about 90 kJ/mol, most of the precursor can be held as their complex, and reacts more slowly than this. It's the forward rate alone, in the high-pressure limit, so a small molecule at a reactor's pressure can be far slower, and a surface far faster. The rates aren't checked against measurements, and an error of 10 kJ/mol changes one 8-fold at 300 °C. The methods share their entropies, whose error can be tenfold too, and isn't in the spread.", "200 °C": {"log10_of_the_rate_per_s": {"ωB97M-V": -5.5, "PBE0-D3(BJ)": -4.8, "r²SCAN-D4": -3.7, "ωB97M(2)": -6.0, "CCSD(T)": -6.3}, "spread_across_methods_in_powers_of_ten": 2.6, "in_ωB97M-V": {"set_by": "the saddle", "ΔH_kJ_per_mol": 72, "log10_of_the_prefactor_of_exp(−ΔH/RT)_per_s": 2.4}}, "300 °C": {"log10_of_the_rate_per_s": {"ωB97M-V": -4.0, "PBE0-D3(BJ)": -3.4, "r²SCAN-D4": -2.5, "ωB97M(2)": -4.4, "CCSD(T)": -4.7}, "spread_across_methods_in_powers_of_ten": 2.2, "in_ωB97M-V": {"set_by": "the saddle", "ΔH_kJ_per_mol": 71, "log10_of_the_prefactor_of_exp(−ΔH/RT)_per_s": 2.5}}, "400 °C": {"log10_of_the_rate_per_s": {"ωB97M-V": -3.0, "PBE0-D3(BJ)": -2.5, "r²SCAN-D4": -1.7, "ωB97M(2)": -3.3, "CCSD(T)": -3.6}, "spread_across_methods_in_powers_of_ten": 1.9, "in_ωB97M-V": {"set_by": "the saddle", "ΔH_kJ_per_mol": 71, "log10_of_the_prefactor_of_exp(−ΔH/RT)_per_s": 2.6}}}, "species": [{"species": "BEt3", "name": "triethylborane", "formula": "C6H15B", "spin": "singlet", "starts_relaxed": {"by the learned potential": 40, "by DFT, until clearly higher": 3}, "in_PBE0-D3(BJ)": {"bonds_to_the_centre": [{"ligand": "Et", "count": 3, "distances_Å": {"B–C": 1.572}, "bond_order": 1.02, "relaxed_force_constant_N_per_m": 358, "ligand's_intrinsic_charge_e": -0.12}], "angles_degrees": {"C–B–C": [120]}, "centre's_charge_e": {"intrinsic": 0.37, "Bader": 1.99}, "dipole_moment_D": 0.01, "highest_filled_level_eV": -7.89, "orbital_gap_eV": 7.68, "zero_point_energy_kJ_per_mol": 523.2, "entropy_at_298_K_J_per_mol_K": 398, "strongest_harmonic_infrared_bands_[cm⁻¹,km/mol]": [[1139, 62], [1346, 121], [3001, 75], [3042, 108], [3110, 198]], "atoms_Å": "B 0.000 0.000 0.000; C -2.039 0.482 1.646; C -0.763 -0.289 1.343; H -2.473 0.195 2.606; H -1.859 1.559 1.680; H -2.801 0.311 0.881; H -0.036 -0.152 2.157; H -0.956 -1.371 1.375; C 0.202 1.335 -2.297; C -0.553 1.077 -1.002; H -0.277 2.106 -2.904; H 0.266 0.432 -2.910; H 1.227 1.662 -2.106; H -1.597 0.807 -1.218; H -0.661 2.013 -0.434; C 1.824 -1.834 0.641; C 1.320 -0.783 -0.338; H 1.092 -2.632 0.783; H 2.750 -2.300 0.299; H 2.021 -1.403 1.625; H 1.189 -1.225 -1.336; H 2.098 -0.024 -0.512"}}, {"species": "HF", "name": "hydrogen fluoride", "formula": "HF", "smiles": "F", "spin": "singlet"}, {"species": "BEt2F", "name": "diethylfluoroborane", "formula": "C4H10BF", "spin": "singlet", "starts_relaxed": {"by the learned potential": 32, "by DFT, until clearly higher": 3}, "in_PBE0-D3(BJ)": {"bonds_to_the_centre": [{"ligand": "Et", "count": 2, "distances_Å": {"B–C": 1.564}, "bond_order": 1.0, "relaxed_force_constant_N_per_m": 373, "ligand's_intrinsic_charge_e": -0.13}, {"ligand": "F", "count": 1, "distances_Å": {"B–F": 1.339}, "bond_order": 1.0, "relaxed_force_constant_N_per_m": 608, "ligand's_intrinsic_charge_e": -0.35}], "angles_degrees": {"C–B–C": [126], "C–B–F": [116, 118]}, "centre's_charge_e": {"intrinsic": 0.61, "Bader": 2.15}, "dipole_moment_D": 1.33, "highest_filled_level_eV": -8.11, "orbital_gap_eV": 7.89, "zero_point_energy_kJ_per_mol": 360.3, "entropy_at_298_K_J_per_mol_K": 366, "strongest_harmonic_infrared_bands_[cm⁻¹,km/mol]": [[1133, 74], [1251, 77], [1350, 134], [1376, 117], [3117, 85]], "atoms_Å": "B 0.000 0.000 0.000; C 1.074 -1.436 1.919; C -0.160 -0.734 1.372; H 1.433 -2.201 1.229; H 1.896 -0.733 2.068; H 0.874 -1.920 2.877; H -0.543 0.002 2.092; H -0.997 -1.438 1.269; C -2.498 0.846 -0.083; C -1.131 0.782 -0.751; H -2.913 -0.152 0.073; H -2.443 1.328 0.895; H -3.216 1.407 -0.683; H -0.749 1.794 -0.944; H -1.213 0.339 -1.753; F 1.197 -0.032 -0.599"}}, {"species": "C2H6", "name": "ethane", "formula": "C2H6", "smiles": "CC", "spin": "singlet"}], "run_times": ["search over shapes, conformers and spins, with the learned potential OrbMol-v2, 4 runs (2 to 22 atoms): 10 to 121 s each on 4 vCPUs (AMD EPYC, Intel Xeon).", "PBE0-D3(BJ) relaxations and vibrations, in the DFT code (22 atoms): 53 s on 8 vCPUs (AMD EPYC).", "single points in four functionals, with PBE0's charges and bond orders, in the DFT code, 2 runs (22 to 24 atoms): 60 to 62 s each on 8 vCPUs (AMD EPYC).", "PBE0-D3(BJ) relaxations and vibrations, in the DFT code, 3 runs (2 to 16 atoms): 4 to 67 s each on 4 vCPUs (AMD EPYC).", "single points in four functionals, with PBE0's charges and bond orders, in the DFT code, 3 runs (2 to 16 atoms): 9 to 65 s each on 4 vCPUs (AMD EPYC).", "CCSD(T) in a triple-zeta basis, and MP2 in a quadruple-zeta one, in the DFT code, 2 runs (16 to 22 atoms): 59 to 252 s each on 16 vCPUs (AMD EPYC).", "CCSD(T) in a triple-zeta basis, and MP2 in a quadruple-zeta one, in the DFT code, 2 runs (2 to 8 atoms): 3 to 8 s each on 4 vCPUs (AMD EPYC).", "search for the saddle point, with the learned potential OrbMol-v2 (24 atoms): 389 s on 4 vCPUs (AMD EPYC).", "PBE0-D3(BJ) saddle search and vibrations, in the DFT code (24 atoms): 60 s on 8 vCPUs (AMD EPYC).", "CCSD(T) in a triple-zeta basis, and MP2 in a quadruple-zeta one, in the DFT code (24 atoms): 200 s on 32 vCPUs (AMD EPYC)."]}